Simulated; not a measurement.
{"material": "amorphous Co₈₁B₁₀Mo₉", "nominal_atomic_percent": {"B": 10.0, "Co": 81.0, "Mo": 9.0}, "how_its_cells_were_made": "The learned potential PET-OMat-S 1.0 cooled 4 melts of about 100 atoms (starting temperature 2900 to 3300 K) at 79 to 92 K/ps, with its pressure corrected to DFT's, to 45% of their starting temperature, and then to 300 K in a few ps. VASP, in r²SCAN at one k-point, with collinear spin from a ferromagnetic start, then relaxed each glass's atoms and volume at 0 K. So fast a quench leaves more disorder than a real glass has, and the composition may really crystallise or unmix.", "cell": "Number 3 of 4. One cell's values scatter about the glass's.", "atoms_in_the_cell": {"B": 10, "Co": 80, "Mo": 9}, "structure": {"method": "A learned potential's quench, relaxed in r²SCAN by VASP.", "cubic_cell_side_angstrom": 10.219, "positions_angstrom": {"B": [[7.54, 8.01, 9.79], [3.6, 8.09, 0.1], [5.21, 2.21, 3.91], [6.32, 1.22, 0.34], [4.4, 8.9, 4.88], [0.61, 4.25, 1.33], [7.61, 7.09, 6.44], [8.62, 2.92, 8.97], [1.07, 4.91, 7.22], [2.75, 0.85, 4.56]], "Co": [[4.06, 5.46, 3.93], [4.46, 1.47, 7.57], [10.13, 7.14, 3.28], [3.45, 9.96, 9.31], [5.79, 0.07, 9.09], [2.47, 5.07, 2.31], [0.72, 6.25, 1.21], [1.86, 3.12, 3.89], [2.9, 7.52, 1.95], [9.29, 8.26, 6.7], [3.55, 4.12, 0.33], [8.46, 3.97, 4.53], [8.01, 2.23, 0.67], [9.08, 7.62, 0.88], [6.97, 6.12, 0.29], [8.36, 1.13, 2.76], [6.39, 5.61, 2.83], [7.23, 8.85, 7.87], [5.98, 6.24, 5.09], [0.44, 4.96, 3.61], [7.05, 1.8, 4.61], [2.34, 0.73, 7.45], [5.9, 3.98, 4.49], [9.61, 0.41, 6.97], [1.32, 1.49, 5.68], [4.82, 0.6, 5.11], [6.03, 1.46, 2.25], [2.72, 9.35, 5.8], [0.76, 0.49, 9.15], [4.54, 3.61, 2.43], [4.7, 6.2, 1.4], [1.28, 4.33, 9.47], [6.51, 9.7, 3.44], [8.4, 0.86, 8.9], [8.23, 6.61, 8.38], [3.05, 9.41, 3.37], [8.23, 9.92, 5.15], [5.97, 2.89, 6.52], [6.76, 7.82, 1.84], [6.22, 8.61, 5.59], [6.72, 0.65, 6.83], [0.29, 3.62, 5.8], [5.53, 8.05, 9.77], [6.96, 4.5, 8.57], [0.13, 2.32, 0.22], [9.76, 0.09, 0.87], [1.13, 9.0, 7.64], [2.28, 5.04, 5.41], [2.13, 7.16, 4.14], [8.66, 5.51, 2.36], [3.72, 2.79, 5.2], [1.59, 7.14, 6.46], [6.06, 3.82, 0.58], [4.38, 1.82, 0.39], [2.27, 0.45, 1.03], [0.98, 8.82, 2.28], [7.44, 9.8, 0.77], [3.92, 7.16, 5.83], [4.92, 5.65, 9.37], [7.31, 3.47, 2.59], [2.05, 2.8, 1.51], [9.28, 8.89, 9.08], [2.93, 5.56, 7.83], [0.33, 2.47, 7.96], [7.4, 4.97, 6.36], [9.71, 3.05, 2.49], [3.22, 7.8, 8.25], [4.94, 7.68, 3.42], [8.85, 9.14, 2.78], [6.5, 2.27, 8.81], [2.45, 3.24, 7.17], [3.62, 1.45, 2.85], [4.48, 3.56, 8.53], [4.69, 9.31, 7.21], [9.43, 1.77, 4.78], [2.7, 6.21, 10.13], [8.3, 2.57, 6.82], [9.36, 4.5, 7.8], [2.47, 2.19, 9.34], [4.57, 4.75, 6.42]], "Mo": [[5.68, 6.86, 7.53], [7.93, 7.35, 4.21], [9.74, 6.06, 5.75], [4.7, 9.61, 1.43], [0.45, 6.61, 8.68], [1.4, 8.49, 10.17], [9.0, 4.7, 0.07], [0.88, 0.92, 3.08], [0.44, 9.24, 4.86]]}}, "density": {"method": "The volume that VASP's r²SCAN gave after the learned potential's quench.", "known_error": "Against 31 measured amorphous metals it was 3% high on average, and its root-mean-square error in a change was 9%.", "g_per_cm3": 8.85}}